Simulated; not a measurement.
{"formula": "CaMg2", "space_group": "P6_3/mmc", "property": "barrier to an atom's migration", "of": {"atom": "Mg", "mechanism": "interstitial", "path": "the easiest that leads in all three directions"}, "method": {"name": "r²SCAN in a supercell, on paths from nudged elastic bands in the learned potential PET-MAD", "program": "The DFT code, with UPET 0.3.1 and ASE 3.30 for the paths", "known_error": ""}, "notes": ["The barrier is the least energy, above the lowest form of one isolated interstitial, at which the hops that were found join into one network in three directions. The energy to make the interstitial, its binding to other defects, and zero-point motion are left out.", "The supercell has 96 atoms and repeats every 12.5 Å, with the crystal's lattice held. The interstitial is neutral, since the crystal is a metal.", "The potential's own figures, the hops' lengths, the neighbours at the saddle and the size corrections come from structures that the learned potential PET-MAD relaxed and DFT didn't. The potential was trained on r²SCAN.", "Each energy has its own size correction, for the strain between the defect and its periodic copies, which the potential finds in a cell of 288 atoms.", "An element's sites are numbered in the order in which the structure lists them.", "The search follows a limited number of forms and hops, and can miss a lower path.", "Fixed settings of the search for hops, unless a run says otherwise: BFGS relaxes the defect's forms to 0.015 eV/Å or for 150 steps, whichever comes first. Each hop is first relaxed halfway along, in up to 5 of the roomiest ways past the atoms in between. Only hops that may bear on a barrier, and a few more, get a band, by one of those ways. Another way gets one only if its middle lies below that band's top, so a lower way can be missed. A band starts with 5 to 9 images between its ends, and has springs of 1 eV/Å² and the improved tangent. FIRE moves it to 0.3 eV/Å or for 25 steps, and then, with its top image climbing and looser limits for the others, to 0.04 eV/Å or for 80 steps. A band that passes a resting place is split there. A top image that hasn't settled is then moved on its own, by BFGS. A hop is given up if its ends relax to other places, if over 0.12 eV/Å is left on its top image, or if an atom jumps over 2.2 Å between images. In a larger cell BFGS relaxes each form and saddle to 0.01 eV/Å or for 110 steps, with a saddle kept from moving along its unstable mode, or along its band if none is found. It counts as lost there if its fastest atom's distance to one of its 4 nearest neighbours changes by over 0.3 Å. Any band still running 120 minutes into the search is stopped, and so is any relaxation at 180 minutes.", "Fixed settings of the denser bands in PET-MAD: up to 12 hops that still have no saddle, and may decide the easiest path or the barrier that was asked for, get such bands from two starts, and keep the lower. Those have 7 to 35 images between their ends, whatever number the run has set, and springs of 5 eV/Å². FIRE moves them whole for up to 250 steps, and only then do their top images climb, by BFGS. They are given up 220 minutes into the search, and in this potential the search's other two limits on time are 180 minutes longer than usual.", "Fixed settings of DFT's correction of a hop: it takes up to 10 quasi-Newton steps, which start from the potential's force constants and move no atom over 0.2 Å. They end once the next is predicted to change the energy by under 0.02 eV, or 0.06 after the last that is allowed, and that change is added. A saddle whose first forces reach 0.15 eV/Å (rms) is also tested by a step off it, if any step is left."], "structure": {"cell": {"a": 6.232, "c": 10.083}, "sites": [["Ca", "4f", "1/3", "2/3", 0.0619], ["Mg", "2a", 0, 0, 0], ["Mg", "6h", 0.8315, 0.663, 0.25]], "relaxed_in": "r²SCAN", "starting_structure": "a measured one from the Crystallography Open Database"}, "values": {"barrier_in_all_three_directions_eV": 0.17, "hops_calculated_in_DFT": [{"between": "form B and form B", "length_Å": 1.66, "direction": "along a", "saddle_above_the_lowest_form_eV": 0.08}, {"between": "form A and form B", "length_Å": 2.34, "saddle_above_the_lowest_form_eV": 0.09}, {"between": "form B and form B", "atoms_move_by_Å": [2.12, 2.12], "saddle_above_the_lowest_form_eV": 0.09}, {"between": "form B and form C", "atoms_move_in_step": false, "atoms_move_by_Å": [1.32, 1.21], "saddle_above_the_lowest_form_eV": 0.11}, {"between": "form A and form C", "atoms_move_by_Å": [2.79, 1.28], "saddle_above_the_lowest_form_eV": 0.12}, {"between": "form B and form B", "length_Å": 2.63, "saddle_above_the_lowest_form_eV": 0.17}, {"between": "form A and form D", "length_Å": 1.23, "direction": "along ⟨1 −1 0⟩", "saddle_above_the_lowest_form_eV": 0.19}, {"between": "form B and form B", "length_Å": 2.35, "direction": "along a", "saddle_above_the_lowest_form_eV": 0.22}], "energy_above_the_lowest_form_eV": {"form A": 0.0, "form B": 0.08, "form C": 0.08, "form D": 0.18}, "neighbours_of_the_moving_atom": {"at_the_limiting_saddle": "2 Ca at 2.81 Å and 4 Mg at 2.83 to 3.15 Å", "nearest_other_atom_there": "Mg at 3.37 Å", "nearest_Ca_there_had_they_not_moved": "1.98 Å"}, "size_correction_in_the_barrier_eV": -0.03, "by_the_learned_potential_alone": {"barrier_in_all_three_directions_eV": 0.14, "energies_along_the_limiting_hop_without_size_correction_eV": [0.11, 0.14, 0.14, 0.16, 0.16, 0.16, 0.11], "limiting_hop_bows_by_Å": 0.6}}, "ground_state": {"method": "r²SCAN", "program": "dft", "energy_above_hull_meV_per_atom": 0, "magnetic_order": "none"}, "notes_on_the_results": {"notes": ["As the potential relaxes it, without DFT, the interstitial can rest in several forms. Form A is at (0.21, 0.42, 0.25), with 4 Mg at 2.72 to 3.17 Å and 2 Ca at 2.90 Å. Form B, which is 0.09 eV higher, is at (0.33, 0.03, 0.06), with 3 Mg at 2.69 to 3.13 Å and 2 Ca at 2.92 Å. Form C, which is 0.09 eV higher, is a pair of Mg atoms 2.61 Å apart, in place of one on a site of Mg1. Form D, which is 0.17 eV higher, is at (0.10, 0.55, 0.25), with 3 Mg at 2.72 to 3.14 Å and 2 Ca at 2.89 Å.", "For the lowest interstitial, the limiting saddle, the other forms and the other saddles, DFT's energy is that of a structure which the potential relaxed and DFT didn't, since DFT's forces on it were already small.", "On the potential's interstitial and saddle, r²SCAN found forces of 0.02 eV/Å (rms), for which the change from relaxing, under 0.02 eV, was only estimated.", "Of 30 candidate hops, the potential has a finished band for 15. The search dropped 8 of the 30 beforehand, for lying over about 5 eV halfway or for sliding to another resting place. With no correction for the cell's size, it has the limiting hop's top at 0.16 eV. The lowest hops that this calculation left to the potential are one from form B to form C, in which 2 atoms move together, by 1.31 and 1.28 Å, with its top at 0.13 eV; one from form B to form B, of 2.22 Å along a, at 0.14 eV; one from form B to form B, of 1.19 Å, at 0.14 eV. Those with no finished band include one from form B to form D, in which 2 atoms move, by 2.17 and 2.12 Å, whose roughly relaxed middle lies at 0.22 eV.", "The easiest path, which crosses the crystal along c, takes 0.11 eV, by a calculation that rests partly on structures which only the potential relaxed.", "In the supercell the potential has 0.13 eV for the saddle that limits its own easiest path, and on the same structures, with no atom moved, a second potential, PET-OMat, has 0.11 eV."]}, "run_times": {"this_property": ["The learned potential PET-MAD, relaxations and nudged elastic bands for an interstitial's hops, then single points of the smaller cell in PET-OMat (97 atoms, at least 15 paths, minima and saddles relaxed again with 289 atoms): 19 min on 16 vCPUs (AMD EPYC).", "The learned potential PET-MAD, finite-difference Hessian to precondition DFT's steps, 12 runs (97 atoms): 62 s to 2.0 min each on 4 vCPUs, summing to 18 min.", "r²SCAN single point, 12 runs (97 atoms, 32 k-points): 1.9 to 3.5 min each on 16 vCPUs (AMD EPYC), summing to 33 min.", "Together these used 15 vCPU-hours."]}}